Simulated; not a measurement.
{"formula": "Hg2Ta2F11", "space_group": "C2/c", "property": "relaxed structure and formation energy", "method": {"name": "r²SCAN", "program": "dft", "known_error": "On oxides and halides in our tests, it missed measured formation enthalpies by 0.07 eV per atom and volumes by 1% on average. Its competing phases and elements may have used any of our builds. Put on one zero, their energies agreed within 0.13 meV per atom in nine of ten, but about one magnetic run in fifty ended in another state."}, "notes": ["A learned potential took the relaxation's first steps, and DFT finished it. No distortion of lower symmetry was looked for, except any that an order of spins or orbitals brings, so the crystal may be unstable against one.", "The values with spin–orbit coupling rest on a further run, with no atom moved. All the others leave it out.", "The hull is built from a list of measured and predicted phases of these elements, in the same method. Most of those were relaxed by a learned potential and then loosely by DFT, which in a few left the potential's cell as it was.", "In our tests the cohesive energies of 22 transition metals missed by 0.4 eV per atom on average, and a compound carries its elements' errors in proportion.", "A label such as Hg1 counts that element's sites, in the structure's order.", "The formation energy is relative to solid Hg, bcc Ta and F₂ molecules.", "Our list of phases has no other structure of this formula, so none was compared.", "The gap of a halide in r²SCAN is typically 25 to 35% too narrow, by our tests."], "structure": {"cell": {"a": 22.909, "b": 7.509, "c": 14.529, "beta": 126.08}, "sites": [["Hg", "8f", 0.0681, 0.2331, 0.2889], ["Hg", "8f", 0.2082, 0.2403, 0.3758], ["Ta", "8f", 0.1044, 0.3074, 0.6312], ["Ta", "8f", 0.1519, 0.268, 0.0214], ["F", "8f", 0.0263, 0.2271, 0.4872], ["F", "8f", 0.045, 0.4489, 0.651], ["F", "8f", 0.0629, 0.1498, 0.9256], ["F", "8f", 0.0988, 0.4714, 0.0393], ["F", "8f", 0.1079, 0.1154, 0.7139], ["F", "8f", 0.1307, 0.408, 0.897], ["F", "8f", 0.1615, 0.1737, 0.1504], ["F", "8f", 0.1676, 0.2166, 0.5959], ["F", "8f", 0.1864, 0.4278, 0.754], ["F", "8f", 0.2034, 0.0944, 0.0063], ["F", "8f", 0.2348, 0.4119, 0.12]], "relaxed_in": "r²SCAN", "before_relaxation": {"source": "a calculated one from the Materials Project", "space_group": "C2/c", "cell": {"a": 23.043, "b": 7.435, "c": 14.476, "beta": 127.03}, "sites": [["Hg", "8f", 0.0678, 0.229, 0.2864], ["Hg", "8f", 0.2083, 0.2455, 0.3745], ["Ta", "8f", 0.1041, 0.3032, 0.6296], ["Ta", "8f", 0.1504, 0.2672, 0.0179], ["F", "8f", 0.0243, 0.2178, 0.484], ["F", "8f", 0.0454, 0.4527, 0.647], ["F", "8f", 0.0598, 0.1495, 0.9202], ["F", "8f", 0.0986, 0.4764, 0.0349], ["F", "8f", 0.1078, 0.1124, 0.7155], ["F", "8f", 0.1287, 0.4061, 0.8907], ["F", "8f", 0.161, 0.173, 0.1493], ["F", "8f", 0.1667, 0.2088, 0.5945], ["F", "8f", 0.188, 0.4242, 0.7549], ["F", "8f", 0.201, 0.0895, 0.0025], ["F", "8f", 0.2347, 0.4115, 0.1188]]}}, "values": {"formation_energy_eV_per_atom": -3.005, "energy_above_hull_meV_per_atom": 0, "cohesive_energy_eV_per_atom": 4.77, "band_gap_eV": 1.15, "gap_is_direct": true, "least_direct_gap_eV": 1.15, "density_g_per_cm3": 6.39, "volume_Å3_per_atom": 16.83, "magnetic_order": "none", "formation_energy_with_spin_orbit_eV_per_atom": -2.998, "band_gap_with_spin_orbit_eV": 1.17, "least_direct_gap_with_spin_orbit_eV": 1.17, "dimensions_of_bonding": 3, "is_polar": false, "nearest_neighbours_Å": {"Ta–F": 1.85, "Hg–Hg": 2.62, "Hg–F": 2.64}, "neighbours": {"Hg1": "2 Hg at 2.62 and 2.67 Å (178° apart)", "Hg2": "6 F at 2.64 to 3.19 Å and 2 Hg at 2.67 and 2.93 Å [1 more F at 3.30 Å]", "Ta1 and Ta2": "6 F at 1.85 to 2.09 Å [TaF₆ octahedron, uneven bonds, angles 83 to 98°]", "F1, F2, F3, F5 and F6": "1 Ta at 1.85 to 1.89 Å", "F4": "2 Ta at 2.06 and 2.09 Å (148° apart)", "F7, F8, F9 and F11": "1 Ta at 1.89 to 1.93 Å and 1 Hg at 2.64 to 2.93 Å (Ta–F–Hg 134 to 146°)", "F10": "1 Ta at 1.86 Å and 2 Hg at 3.17 and 3.19 Å"}, "shortest_distances_of_other_pairs_Å": {"Ta–Ta": 3.99}, "lowest_mixture_of_other_formulas": [{"formula": "Hg2TaF6", "space_group": "Cmmm", "share_of_atoms": 0.6, "formation_energy_eV_per_atom": -2.676, "structure_is_by_analogy": true}, {"formula": "TaF5", "space_group": "C2/m", "share_of_atoms": 0.4, "formation_energy_eV_per_atom": -3.468, "structure_is_from": "the Materials Project"}], "energy_above_that_mixture_meV_per_atom": -12}, "notes_on_the_results": {"notes": ["Through its 6 F, Hg2 shares an edge with 1 Hg, and corners with 6 Ta. Through its 6 F, Ta1 shares corners with 2 Hg and 1 Ta (Ta–F–Ta 148°). Through its 6 F, Ta2 shares corners with 4 Hg and 1 Ta (Ta–F–Ta 148°).", "The relaxed crystal is itself among the listed phases, one from the Materials Project, and the Materials Project or the COD lists a sample in its space group.", "No moments survive from a start with parallel spins.", "The band gap is direct, at the zone-boundary point k = (0.5, 0.5, −0.5). The valence bands are as high at a point near k = (0, 0.4, 0), to within 0.01 eV. The conduction bands are as low at Γ, to within 0.01 eV. Here k is in the reciprocal axes of the conventional cell."]}, "run_times": {"relaxation_and_ground_state": ["The learned potential PET-MAD, first guess at the structure, which DFT may not use (60 atoms): 21 s on 4 vCPUs (AMD EPYC).", "r²SCAN single point, 2 runs (60 atoms, 12 k-points): 9 s and 25 s (spin-polarised) on 16 vCPUs (Intel Xeon).", "r²SCAN relaxation, 2 runs (60 atoms): 38 s (45 k-points, 2 steps) and 98 s (12 k-points, 9 steps) on 16 vCPUs (Intel Xeon).", "r²SCAN single point with band energies, 2 runs (60 atoms, 12 k-points): 23 s (bands at 24 k-points) and 44 s (bands at 40 k-points) on 16 vCPUs (Intel Xeon).", "r²SCAN+SOC single point with band energies (60 atoms, 12 k-points, bands at 10 k-points): 1.8 min on 16 vCPUs (AMD EPYC).", "Together these used 93 vCPU-minutes."]}}